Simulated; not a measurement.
{"formula": "Y3Bi2Te", "space_group": "P-3m1", "property": "optical response and colour of a metal", "method": {"name": "r²SCAN+rVV10", "program": "dft", "known_error": "In our tests on 21 metals, its reflectance near 633 nm missed the measured one by 4 percentage points in the median, but by 19 to 28 in copper, TiN and AuAl₂, and in an earlier test by 38 in VN."}, "notes": ["The spectrum is that of independent particles, without local fields or spin–orbit coupling. The free electrons' damping isn't calculated, but taken as 0.1 eV. The transitions between bands are smeared by 0.1 eV, and their lifetimes, which would smooth peaks and dips, are left out.", "A reflectance is a flat surface's at normal incidence, and the colour is that of its mirror reflection in daylight. They and ε are means over polarisations. The film is free-standing and has that mean ε, and the sunlight is AM1.5G. The sphere is far smaller than the wavelength, and a value for a range is a mean over photon energy.", "The lowest plasmon is taken as the first energy at which ε₁ rises through zero with an ε₂ under 2, or under 5 if that zero is sharp. The strongest peak of energy loss can lie far higher. Over 8 eV ε₁ often grazes zero, so the plasmon can be many eV wide, and another zero could have counted. Its energy hasn't been tested against measurement."], "structure": {"cell": {"a": 4.416, "c": 10.813}, "sites": [["Y", "1a", 0, 0, 0], ["Y", "2d", "1/3", "2/3", 0.3311], ["Bi", "2d", "1/3", "2/3", 0.8318], ["Te", "1b", 0, 0, 0.5]], "relaxed_in": "r²SCAN+rVV10", "starting_structure": "a guess, made by putting other elements into a known structure and scaling its cell"}, "values": {"unscreened_plasma_energy_of_free_electrons_eV": 3.69, "least_unscreened_plasma_energy_over_polarisations_eV": 3.41, "polarisation_of_plasmon_and_onset": "across c", "lowest_plasmon_eV": 15.25, "interband_onset_eV": null, "reflectance_percent": {"450 nm": 38, "550 nm": 39, "633 nm": 36, "650 nm": 35}, "permittivity_at_633_nm": {"ε1": 11, "ε2": 8.4}, "interband_ε2": {"0.5 eV": 3.1, "0.75 eV": 0.92, "1 eV": 1.8, "1.25 eV": 4.0, "1.5 eV": 4.7, "2 eV": 8.7, "3 eV": 11, "5 eV": 9.1}, "colour_CIELAB": {"L*": 68, "a*": -3, "b*": 0, "C*": 3}, "sunlight_absorbed_by_an_opaque_piece_percent": 61, "daylight_through_a_10_nm_film_percent": 36, "width_of_hyperbolic_range_eV": 0.0, "absorption_of_a_small_sphere_in_water_um2_per_um3": {"400 to 700 nm": 11, "700 to 1350 nm": 8.2}, "mean_interband_ε2_from_800_to_2500_nm": 2.7}, "ground_state": {"method": "r²SCAN+rVV10", "program": "dft", "energy_above_hull_meV_per_atom": 9, "magnetic_order": "none"}, "notes_on_the_results": {"notes": ["The free electrons' plasma energy is 3.69 eV (3.8 across c and 3.4 along c). The plasmon is given for light polarised across c, where the crystal conducts best. That polarisation's ε₁ first rises through zero at 0.98 eV, but with an ε₂ of 3.4 that is too damped to count as a plasmon. With such a loss a zero counts only if its width is under a fifth of its energy, and this one's width is 0.20 eV, which depends on the assumed damping. The lowest zero that is sharp, or has little loss, is the plasmon at 15.25 eV. By axis, the lowest plasmons are: none under 8 eV (a zero at 0.98 eV is too damped) across c and 1.03 eV along c.", "Up to 8 eV, the mean ε₂ of the transitions between bands has a local peak of 12 at 2.5 eV. For light polarised across c, the ε₂ of the transitions between bands is already over 1 at 0.3 eV, the lowest energy that is looked at, so no onset is given. But it falls under 1 higher up. Counting only energies below 5 eV, it stays there longest from 0.52 eV, and that stretch ends at 0.90 eV. A clear window, in which it stays under 1 just above the plasmon, is looked for only where the plasmon lies under 5 eV.", "Between 0.5 and 5 eV, a small sphere of it in water absorbs with its most prominent peak at 0.92 eV, where its cross-section for each volume is 30 μm² per μm³ and ε is −4.5 + 2.8i for the polarisation that absorbs most. By 5 eV that cross-section has risen further, to 55. The sphere's plasmon needs ε₁ near −3.5 and a small ε₂.", "From 5.42 eV to 5.80 eV, ε₁ is negative for one polarisation and positive for another. But to count as hyperbolic it has to be larger in size than ε₂ in both, and no such range is 0.05 eV wide. Within that stretch it comes nearest at 5.62 eV, where ε is −0.32 + 8.2i across c and 0.30 + 7.7i along c.", "The remaining notes are on the crystal's structure and ground state.", "The crystal lies 9 meV per atom above another structure of this formula, one from OQMD in space group Immm."]}, "run_times": {"this_property": ["r²SCAN+rVV10 single point with independent-particle optics (6 atoms, 400 k-points, 106 bands, k·p interpolation between the k-points): 89 s on 4 vCPUs (Intel Xeon)."]}}